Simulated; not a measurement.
{"formula": "Ta2AlC", "space_group": "P6_3/mmc", "property": "cell", "units": {"volume": "Å³ per atom", "a": "Å", "c": "Å"}, "notes": ["A calculated cell leaves out zero-point and thermal expansion, unless its method names them.", "The starting structure is a calculated one from the Materials Project, with 8 atoms in the primitive cell.", "A method without structure_from relaxed the crystal itself. Its time sums all of its runs on this crystal, with any search of magnetic orders. A method with structure_from starts from that ground state, whose runs its time leaves out, and so does one with relaxed_again_from, which then relaxes the crystal by its own method. Runs on elements and free atoms, which many crystals share, are mostly left out too. Machines differ, so like runs' times can differ severalfold. K-points are counted before symmetry."], "calculated": {"the local density approximation": [{"method": "LDA", "program": "our DFT code", "values": {"volume": 13.83, "a": 3.049, "c": 13.748}, "vCPU_hours": 0.05, "longest_run": "Our DFT code, LDA relaxation (8 atoms, 1,024 k-points, 4 steps): 11 s on 4 vCPUs (AMD EPYC)"}], "GGAs": [{"method": "AM05", "program": "VASP 6.6.1", "values": {"volume": 14.06, "a": 3.061, "c": 13.862}}, {"method": "BLYP", "program": "our DFT code", "values": {"volume": 14.9, "a": 3.136, "c": 13.992}, "vCPU_hours": 0.046, "longest_run": "Our DFT code, BLYP relaxation (8 atoms, 1,024 k-points, 4 steps): 8 s on 4 vCPUs (AMD EPYC)"}, {"method": "PBE", "program": "our DFT code", "values": {"volume": 14.46, "a": 3.093, "c": 13.96}, "vCPU_hours": 0.043, "longest_run": "Our DFT code, PBE relaxation (8 atoms, 1,024 k-points, 4 steps): 7 s on 4 vCPUs (AMD EPYC)"}, {"method": "PBEsol", "program": "our DFT code", "values": {"volume": 14.11, "a": 3.067, "c": 13.863}, "vCPU_hours": 0.044, "longest_run": "Our DFT code, PBEsol relaxation (8 atoms, 432 k-points, 6 steps): 8 s on 4 vCPUs (AMD EPYC)"}, {"method": "revPBE", "program": "our DFT code", "values": {"volume": 14.62, "a": 3.103, "c": 14.019}, "vCPU_hours": 0.044, "longest_run": "Our DFT code, revPBE relaxation (8 atoms, 1,024 k-points, 4 steps): 8 s on 4 vCPUs (AMD EPYC)"}, {"method": "RPBE", "program": "our DFT code", "values": {"volume": 14.67, "a": 3.107, "c": 14.039}, "vCPU_hours": 0.054, "longest_run": "Our DFT code, RPBE relaxation (8 atoms, 1,024 k-points, 4 steps): 16 s on 4 vCPUs (AMD EPYC)"}, {"method": "PBEsol, at 300 K with vibrations, on the crystal relaxed again in that", "program": "Our DFT code; the learned potential PET-OMAD; the learned potential PET-MAD; the learned potential PET-OMat", "relaxed_again_from": "r²SCAN", "calculation": "quasi-harmonic phonons", "notes": ["Learned potentials only chose its wavevectors and screened its stability."], "values": {"volume": 14.22}, "details": {"volume": "and 14.11 without them"}, "vCPU_hours": 1.8, "longest_run": "Our DFT code, PBEsol single point (32 atoms, 72 k-points): 37 s on 16 vCPUs (AMD EPYC)"}], "GGAs with dispersion forces": [{"method": "BEEF-vdW", "program": "VASP 6.6.1", "values": {"volume": 14.44, "a": 3.091, "c": 13.958}}, {"method": "optB86b-vdW", "program": "VASP 6.6.1", "values": {"volume": 14.29, "a": 3.082, "c": 13.898}}, {"method": "optB88-vdW", "program": "VASP 6.6.1", "values": {"volume": 14.44, "a": 3.097, "c": 13.906}}, {"method": "PBE+D3", "program": "our DFT code", "values": {"volume": 14.07, "a": 3.065, "c": 13.833}, "vCPU_hours": 0.046, "longest_run": "Our DFT code, PBE+D3 relaxation (8 atoms, 432 k-points, 6 steps): 7 s on 4 vCPUs (AMD EPYC)"}, {"method": "rev-vdW-DF2", "program": "VASP 6.6.1", "values": {"volume": 14.3, "a": 3.084, "c": 13.894}}, {"method": "revPBE+D3", "program": "our DFT code", "values": {"volume": 13.9, "a": 3.052, "c": 13.786}, "vCPU_hours": 0.044, "longest_run": "Our DFT code, revPBE+D3 relaxation (8 atoms, 1,024 k-points, 4 steps): 7 s on 4 vCPUs (AMD EPYC)"}, {"method": "rVV10", "program": "VASP 6.6.1", "values": {"volume": 14.64, "a": 3.107, "c": 14.007}}, {"method": "vdW-DF-cx", "program": "VASP 6.6.1", "values": {"volume": 14.19, "a": 3.073, "c": 13.885}}, {"method": "vdW-DF2", "program": "VASP 6.6.1", "values": {"volume": 15.1, "a": 3.147, "c": 14.081}}, {"method": "vdW-DF3-opt2", "program": "VASP 6.6.1", "values": {"volume": 14.26, "a": 3.081, "c": 13.882}}], "meta-GGAs": [{"method": "LAK", "program": "VASP 6.6.1", "values": {"volume": 14.51, "a": 3.093, "c": 14.012}}, {"method": "MS2", "program": "VASP 6.6.1", "values": {"volume": 14.1, "a": 3.067, "c": 13.853}}, {"method": "OFR2", "program": "VASP 6.6.1", "values": {"volume": 14.16, "a": 3.07, "c": 13.885}}, {"method": "revTPSS", "program": "VASP 6.6.1", "values": {"volume": 14.13, "a": 3.067, "c": 13.882}}, {"method": "r²SCAN", "program": "our DFT code", "values": {"volume": 14.26, "a": 3.075, "c": 13.932}, "vCPU_hours": 0.094, "longest_run": "Our DFT code, r²SCAN single point with density of states (8 atoms, 300 k-points, 2,400-point k-mesh for the density of states): 21 s on 4 vCPUs (Intel Xeon)"}, {"method": "r²SCAN", "program": "VASP 6.6.1", "values": {"volume": 14.25, "a": 3.075, "c": 13.921}}, {"method": "r²SCAN+D3", "program": "our DFT code", "values": {"volume": 14.09, "a": 3.063, "c": 13.873}, "vCPU_hours": 0.082, "longest_run": "Our DFT code, r²SCAN+D3 single point (8 atoms, 432 k-points, spin-polarised, light settings): 14 s on 4 vCPUs (AMD EPYC)"}, {"method": "r²SCAN+D4", "program": "our DFT code", "values": {"volume": 14.19, "a": 3.07, "c": 13.907}, "vCPU_hours": 0.1, "longest_run": "Our DFT code, r²SCAN+D4 single point (8 atoms, 432 k-points, spin-polarised, light settings): 15 s on 4 vCPUs (AMD EPYC)"}, {"method": "r²SCAN+rVV10", "program": "our DFT code", "values": {"volume": 14.17, "a": 3.068, "c": 13.911}, "vCPU_hours": 0.14, "longest_run": "Our DFT code, r²SCAN+rVV10 single point (8 atoms, 432 k-points, spin-polarised, light settings): 15 s on 4 vCPUs (AMD EPYC)"}, {"method": "r²SCAN-L", "program": "VASP 6.6.1", "values": {"volume": 14.33, "a": 3.084, "c": 13.922}}, {"method": "SCAN", "program": "VASP 6.6.1", "values": {"volume": 14.06, "a": 3.062, "c": 13.857}}, {"method": "r²SCAN, at 300 K with vibrations", "program": "Our DFT code; the learned potential PET-OMAD; the learned potential PET-MAD; the learned potential PET-OMat", "structure_from": "r²SCAN", "calculation": "quasi-harmonic phonons", "notes": ["Learned potentials only chose its wavevectors and screened its stability."], "values": {"volume": 14.37}, "details": {"volume": "and 14.26 without them"}, "vCPU_hours": 1.9, "longest_run": "Our DFT code, r²SCAN single point (32 atoms, 72 k-points): 71 s on 16 vCPUs (Intel Xeon)"}], "hybrid functionals": [{"method": "B3LYP", "program": "our DFT code", "values": {"volume": 14.58, "a": 3.119, "c": 13.845}, "vCPU_hours": 0.98, "longest_run": "Our DFT code, B3LYP relaxation (8 atoms, 128 k-points, 6 steps): 93 s on 16 vCPUs (AMD EPYC)"}, {"method": "HSE06", "program": "our DFT code", "values": {"volume": 14.24, "a": 3.081, "c": 13.857}, "vCPU_hours": 1.1, "longest_run": "Our DFT code, HSE06 relaxation (8 atoms, 128 k-points, 5 steps): 2.2 min on 16 vCPUs (AMD EPYC)"}, {"method": "HSE06+D3", "program": "our DFT code", "values": {"volume": 13.73, "a": 3.045, "c": 13.684}, "vCPU_hours": 0.98, "longest_run": "Our DFT code, HSE06+D3 relaxation (8 atoms, 128 k-points, 7 steps): 1.7 min on 16 vCPUs (Intel Xeon)"}, {"method": "HSEsol", "program": "our DFT code", "values": {"volume": 14.02, "a": 3.064, "c": 13.791}, "vCPU_hours": 0.61, "longest_run": "Our DFT code, HSEsol relaxation (8 atoms, 128 k-points, 5 steps): 49 s on 16 vCPUs (AMD EPYC)"}, {"method": "PBE0", "program": "our DFT code", "values": {"volume": 14.23, "a": 3.079, "c": 13.863}, "vCPU_hours": 1.2, "longest_run": "Our DFT code, PBE0 single point (8 atoms, 128 k-points, spin-polarised): 1.7 min on 16 vCPUs (AMD EPYC)"}, {"method": "r²SCAN0", "program": "our DFT code", "values": {"volume": 14.13, "a": 3.07, "c": 13.847}, "vCPU_hours": 0.99, "longest_run": "Our DFT code, r²SCAN0 single point (8 atoms, 128 k-points, spin-polarised): 80 s on 16 vCPUs (AMD EPYC)"}, {"method": "r²SCANh", "program": "our DFT code", "values": {"volume": 14.22, "a": 3.077, "c": 13.878}, "vCPU_hours": 1.2, "longest_run": "Our DFT code, r²SCANh relaxation (8 atoms, 128 k-points, 6 steps): 95 s on 16 vCPUs (Intel Xeon)"}]}, "without_a_value": [{"methods": ["AFQMC on the volume, on r²SCAN in our DFT code"], "why": "Our set-up doesn't run it: AFQMC isn't set up for Ta, for want of an atomic dataset with which its Hartree–Fock and RPA parts are known to be sound."}]}